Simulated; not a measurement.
{"material": "amorphous SiO₂/largely crystalline HfO₂ with an oxide layer of Dy, at 10.9×10¹⁴ cations/cm²", "family": "thinner and thicker dipole layers between amorphous silica and largely crystalline hafnia", "design": {"dopant": "Dy", "codopant": null, "share": 50, "cations": 12}, "added_cations_1e14_per_cm2": {"Dy": 10.88}, "method": "Learned potentials made this structure. NEP89 quenched the two films, and PET-MAD relaxed them, and then, with every mass set to 25 u, melted the middle of the stack at 5000 K, held it at 3200 K for 4.5 ps, cooled it to 1400 K in 9 ps and then to 100 K, and relaxed it. r²SCAN in our DFT code at 500 eV (PAW, Γ point, dipole correction) then relaxed it for up to 12 steps, towards 0.12 eV/Å. Atoms tagged 0 stayed where the potentials put them, and those tagged 2 moved as one body. The undoped stacks' and crystalline oxides' values were calculated beforehand in our DFT code, with the same PAW files. A threshold shift is the vacuum step of a blank, which is the same stack with a layer of HfO₂, less this stack's. The learned potential is poor for open 4f shells, so it melted Y in place of Dy, and only the DFT relaxation tells the two apart. There Dy is trivalent, with its 4f electrons held in the core, so their levels are left out of the gap. The blank's layer has as many cations as this one. What HSE06 adds to the blank is taken from a blank with eight. No cell was tested for whether bonds still join the silica to the hafnia.", "check_against_measurements": "At this dose the method failed its check. With La, Al and Y, mean shifts from the blank were 0.37 V off, where predicting no shift gives 0.29, though the three came out in the measured order. From the stack with no layer, which wasn't the check's zero, they were 0.20 V off. The measured values were interpolated or scaled from other doses, and the other elements and quantities are unchecked at this one. Measured with Dy alone, in other stacks: about −0.25 V from a 1 nm cap, of which an unknown share reached the interface (Van Elshocht et al., Journal of Vacuum Science and Technology B 27, 209, 2009).", "limits": "There is no silicon channel, gate metal or fixed charge, and the layer was put at the interface by hand. The potentials have no explicit long-range electrostatics. PET-MAD's energies favour large dipoles more than r²SCAN's do, so it probably exaggerates differences between layers. The slab's free faces can set its gap. The melt's height is fixed by an assumed volume for each oxide, which the added thickness mostly repeats.", "note": "This is one small glass. Its step scatters from glass to glass by 0.6 to 1.2 V, depending on the layer, so only the mean of many is a prediction. A state's shares are as our DFT code divides it among the atoms, and another division would give other shares.", "caution": "Some of these results are doubtful; see the notes after them.", "zero_of_the_shifts": "The blank only adds HfO₂ to HfO₂, which should shift nothing, yet its vacuum step lies 0.41 ± 0.05 V from that of the stack with no layer, for an unknown cause. So the zero of these shifts is unsure by about that much, and those from the blank were mostly more negative than the measured ones.", "threshold_shift_of_all_cells_V": {"mean": -0.648, "standard_error": 0.07, "cells": 127, "mean_from_the_stack_with_no_layer": -0.243}, "r2SCAN": {"vacuum_step_hafnia_less_silica_eV": -2.023, "slab_gap_eV": 3.446, "highest_filled_state_shares": {"Si": 0.01, "O": 0.94, "Hf": 0.01, "Dy": 0.04}, "lowest_empty_state_shares": {"Si": 0.0, "O": 0.44, "Hf": 0.56, "Dy": 0.0}, "threshold_shift_V": 0.594, "largest_force_left_eV_per_angstrom": 0.119, "dopants": {"Dy": {"effective_coordination_number": 5.32, "oxygen_bond_angstrom": 2.267, "share_of_its_oxygens_on_Si": 0.5, "share_of_its_oxygens_on_Hf": 0.38}}, "Si_O_Si_bridges": 39, "oxygens_on_one_Si": 18, "O_O_bonds": 0}, "structure_from_the_learned_potentials": {"cell_angstrom": [10.5, 10.5, 31.0], "elements": "Si Si O O O Si O Si Si O O Si O O Si O O O O O O Si O O Si Si Si Si O O O Si O O O O Si O Si O O O O O Si O O O Si O O Si O Si O O Si O O O Si O Si O O O O O Si O Si O O O O Hf O Hf O Hf O O Hf O Hf Hf O O Hf O O O Hf O Hf O Hf O O O Hf O Hf O Hf Hf O Hf O O O O O O O O O O O O Hf O O O O Hf Hf O O Hf O O O Hf Hf Hf O Hf O O Hf O O O Dy O O O Dy O O O Dy Dy O O Dy Dy Dy O Dy O Dy Dy Dy O Dy O O O O O O O", "tags": "011011000100011110110110101111011001110111111100100100111010000011000100212111112222122221121212211111221112212111212121221212121222212221112211111111111111111111111111111111", "positions_angstrom": [[5.265, 9.789, 6.445], [7.478, 5.816, 9.52], [0.291, 3.346, 13.999], [4.364, 3.748, 6.85], [8.634, 5.462, 10.641], [2.236, 5.791, 12.066], [2.082, 4.79, 7.501], [4.171, 7.804, 8.459], [0.012, 1.104, 7.172], [0.415, 6.488, 16.622], [4.382, 6.175, 8.178], [0.307, 8.926, 6.181], [2.952, 1.602, 7.655], [9.423, 1.363, 13.079], [8.761, 9.05, 11.415], [7.932, 10.413, 10.979], [8.179, 3.628, 13.673], [5.263, 8.869, 7.823], [9.88, 3.408, 11.506], [5.362, 0.466, 10.875], [6.665, 4.502, 8.971], [1.765, 7.372, 16.705], [1.793, 2.933, 9.386], [0.81, 10.486, 6.284], [10.167, 10.499, 13.553], [8.231, 9.89, 6.418], [7.226, 5.025, 17.155], [4.842, 7.007, 11.072], [2.78, 4.344, 12.715], [5.393, 4.034, 13.299], [0.596, 0.721, 8.67], [6.811, 0.981, 11.436], [3.709, 2.033, 12.325], [3.448, 6.298, 5.81], [4.139, 8.991, 5.519], [10.106, 9.501, 12.244], [3.856, 0.6, 11.488], [7.049, 2.466, 10.787], [2.056, 1.378, 8.988], [1.994, 6.979, 13.094], [9.223, 8.302, 10.025], [1.236, 0.261, 13.952], [6.286, 6.558, 10.371], [6.607, 0.942, 13.064], [10.111, 4.715, 10.584], [4.801, 3.879, 10.801], [1.498, 8.148, 5.39], [10.365, 4.466, 8.977], [9.53, 2.973, 13.039], [6.758, 9.815, 5.759], [2.825, 8.132, 7.6], [5.996, 3.324, 9.875], [8.307, 6.558, 8.27], [2.994, 7.885, 5.993], [4.288, 8.146, 10.024], [2.804, 0.623, 10.218], [4.205, 3.621, 12.293], [8.932, 0.849, 6.809], [5.621, 8.942, 18.016], [9.318, 9.075, 5.492], [3.603, 5.219, 7.07], [0.397, 2.699, 7.062], [4.455, 2.186, 7.457], [5.073, 0.924, 6.62], [3.508, 6.077, 11.078], [0.872, 5.533, 11.186], [5.297, 2.321, 8.856], [10.45, 8.149, 7.599], [1.056, 3.74, 8.171], [5.231, 7.344, 12.602], [9.045, 8.014, 8.429], [8.076, 9.159, 7.851], [2.096, 5.676, 25.55], [4.091, 7.256, 20.458], [9.092, 5.676, 25.547], [8.605, 7.634, 19.25], [6.791, 6.879, 20.215], [3.606, 5.438, 21.312], [6.553, 5.219, 15.676], [5.557, 8.595, 20.051], [9.085, 2.866, 25.606], [2.09, 0.425, 25.556], [0.343, 1.717, 25.184], [0.346, 0.464, 23.601], [0.372, 3.182, 21.534], [9.098, 9.555, 24.087], [9.096, 0.427, 25.558], [0.342, 3.19, 23.798], [3.844, 6.966, 25.183], [9.446, 1.689, 21.61], [5.5, 4.786, 21.873], [5.593, 8.116, 25.61], [7.733, 0.38, 21.19], [5.589, 0.425, 25.543], [0.496, 10.38, 17.383], [7.351, 0.458, 23.6], [2.094, 4.303, 24.079], [9.231, 4.321, 22.047], [4.274, 1.997, 18.4], [1.776, 1.544, 21.331], [5.462, 3.11, 19.547], [5.797, 9.842, 21.767], [9.089, 4.301, 24.081], [7.33, 5.712, 23.601], [0.121, 7.38, 21.888], [2.315, 8.397, 19.989], [9.244, 8.865, 17.68], [5.586, 4.306, 24.083], [2.096, 2.868, 25.607], [7.434, 3.863, 20.116], [2.094, 8.118, 25.609], [9.561, 1.242, 17.26], [0.111, 8.361, 20.135], [3.84, 9.819, 20.018], [7.348, 8.436, 23.798], [7.534, 9.238, 19.855], [5.589, 5.674, 25.561], [9.223, 9.477, 22.004], [3.832, 0.456, 23.595], [9.149, 6.508, 20.905], [5.594, 9.547, 24.08], [5.586, 2.866, 25.607], [1.874, 9.416, 21.902], [3.845, 8.432, 23.79], [2.033, 1.047, 16.808], [3.838, 1.716, 25.177], [3.662, 0.69, 21.496], [3.841, 3.18, 23.782], [4.896, 2.084, 21.238], [7.343, 6.965, 25.185], [0.346, 8.436, 23.788], [0.348, 5.713, 23.596], [7.336, 3.186, 23.788], [0.264, 0.075, 20.983], [0.346, 6.97, 25.179], [2.095, 9.554, 24.081], [3.848, 5.709, 23.599], [7.443, 5.318, 21.386], [6.517, 1.025, 16.358], [1.821, 6.726, 21.251], [7.339, 1.719, 25.179], [9.099, 8.116, 25.61], [2.046, 4.262, 22.022], [6.96, 1.4, 19.536], [5.221, 7.477, 16.332], [9.147, 6.086, 14.475], [7.823, 6.512, 17.678], [1.645, 3.715, 16.394], [2.297, 2.973, 18.237], [4.224, 2.0, 15.189], [2.28, 7.595, 18.226], [6.902, 7.845, 15.01], [2.138, 2.261, 14.728], [6.032, 9.224, 13.474], [9.286, 0.408, 19.638], [6.032, 4.399, 18.035], [7.231, 5.876, 13.571], [7.677, 10.488, 17.811], [6.324, 2.521, 14.668], [1.36, 10.27, 19.198], [2.567, 8.791, 14.071], [1.228, 8.847, 16.127], [9.134, 7.867, 15.618], [10.228, 4.61, 15.697], [8.929, 2.655, 18.911], [3.739, 9.904, 12.556], [4.419, 0.524, 16.728], [7.816, 8.192, 12.402], [3.69, 4.276, 19.722], [3.071, 7.038, 15.822], [8.551, 4.045, 17.144], [0.414, 3.319, 19.549], [4.501, 9.248, 15.215], [9.394, 9.841, 14.812]]}, "structure_after_r2SCAN": {"cell_angstrom": [10.5, 10.5, 31.0], "elements": "Si Si O O O Si O Si Si O O Si O O Si O O O O O O Si O O Si Si Si Si O O O Si O O O O Si O Si O O O O O Si O O O Si O O Si O Si O O Si O O O Si O Si O O O O O Si O Si O O O O Hf O Hf O Hf O O Hf O Hf Hf O O Hf O O O Hf O Hf O Hf O O O Hf O Hf O Hf Hf O Hf O O O O O O O O O O O O Hf O O O O Hf Hf O O Hf O O O Hf Hf Hf O Hf O O Hf O O O Dy O O O Dy O O O Dy Dy O O Dy Dy Dy O Dy O Dy Dy Dy O Dy O O O O O O O", "tags": "011011000100011110110110101111011001110111111100100100111010000011000100212111112222122221121212211111221112212111212121221212121222212221112211111111111111111111111111111111", "positions_angstrom": [[5.265, 9.789, 6.445], [7.476, 5.811, 9.513], [0.332, 3.34, 13.709], [4.364, 3.748, 6.85], [8.618, 5.458, 10.656], [2.21, 5.73, 12.03], [2.082, 4.79, 7.501], [4.171, 7.804, 8.459], [0.012, 1.104, 7.172], [0.413, 6.463, 16.243], [4.382, 6.175, 8.178], [0.307, 8.926, 6.181], [2.952, 1.602, 7.655], [9.435, 1.3, 12.985], [8.776, 9.058, 11.356], [8.012, 10.442, 10.884], [8.226, 3.606, 13.524], [5.263, 8.869, 7.823], [9.796, 3.27, 11.304], [5.429, 0.442, 10.751], [6.665, 4.502, 8.971], [1.829, 7.24, 16.357], [1.793, 2.931, 9.389], [0.81, 10.486, 6.284], [10.302, 10.516, 13.437], [8.231, 9.89, 6.418], [7.208, 5.06, 16.813], [4.813, 6.981, 11.062], [2.824, 4.308, 12.688], [5.472, 4.059, 13.139], [0.596, 0.721, 8.67], [6.858, 0.981, 11.328], [3.782, 2.031, 12.21], [3.448, 6.298, 5.81], [4.139, 8.991, 5.519], [10.116, 9.428, 12.229], [3.93, 0.596, 11.382], [7.06, 2.489, 10.74], [2.056, 1.378, 8.988], [1.891, 6.928, 13.007], [9.262, 8.279, 10.012], [1.379, 0.309, 13.679], [6.29, 6.514, 10.423], [6.648, 0.956, 12.944], [10.076, 4.664, 10.553], [4.771, 3.922, 10.702], [1.498, 8.148, 5.39], [10.365, 4.466, 8.977], [9.528, 2.907, 12.861], [6.758, 9.815, 5.759], [2.825, 8.132, 7.6], [5.993, 3.333, 9.845], [8.307, 6.558, 8.27], [2.994, 7.885, 5.993], [4.303, 8.138, 10.023], [2.828, 0.598, 10.176], [4.25, 3.626, 12.203], [8.932, 0.849, 6.809], [5.672, 8.895, 17.657], [9.318, 9.075, 5.492], [3.603, 5.219, 7.07], [0.397, 2.699, 7.062], [4.455, 2.186, 7.457], [5.073, 0.924, 6.62], [3.469, 6.068, 11.042], [0.846, 5.406, 11.199], [5.297, 2.321, 8.856], [10.45, 8.149, 7.599], [1.056, 3.74, 8.171], [5.186, 7.336, 12.589], [9.045, 8.014, 8.429], [8.076, 9.159, 7.851], [2.1, 5.705, 25.081], [4.115, 7.268, 20.058], [9.095, 5.705, 25.078], [8.656, 7.658, 18.884], [6.813, 6.892, 19.802], [3.604, 5.466, 20.865], [6.543, 5.381, 15.358], [5.572, 8.593, 19.653], [9.088, 2.896, 25.137], [2.094, 0.455, 25.087], [0.346, 1.747, 24.715], [0.35, 0.493, 23.132], [0.383, 3.18, 21.072], [9.102, 9.584, 23.618], [9.1, 0.456, 25.089], [0.346, 3.219, 23.329], [3.847, 6.995, 24.713], [9.459, 1.699, 21.141], [5.505, 4.782, 21.405], [5.597, 8.145, 25.14], [7.743, 0.408, 20.751], [5.593, 0.454, 25.074], [0.484, 10.403, 16.794], [7.355, 0.488, 23.131], [2.098, 4.332, 23.61], [9.236, 4.311, 21.584], [4.278, 1.987, 18.08], [1.79, 1.547, 20.785], [5.452, 3.15, 19.167], [5.738, 9.874, 21.349], [9.093, 4.33, 23.612], [7.333, 5.741, 23.131], [0.156, 7.382, 21.459], [2.326, 8.397, 19.517], [9.291, 8.852, 17.329], [5.59, 4.335, 23.614], [2.1, 2.897, 25.138], [7.44, 3.891, 19.65], [2.097, 8.147, 25.139], [9.531, 1.265, 16.859], [0.124, 8.345, 19.711], [3.846, 9.825, 19.508], [7.352, 8.465, 23.328], [7.545, 9.252, 19.481], [5.592, 5.703, 25.092], [9.246, 9.506, 21.553], [3.835, 0.486, 23.126], [9.161, 6.523, 20.535], [5.598, 9.576, 23.61], [5.59, 2.895, 25.138], [1.901, 9.44, 21.436], [3.848, 8.462, 23.321], [2.044, 1.101, 16.414], [3.842, 1.746, 24.707], [3.692, 0.678, 21.004], [3.844, 3.209, 23.313], [4.912, 2.098, 20.846], [7.346, 6.994, 24.715], [0.35, 8.465, 23.318], [0.352, 5.742, 23.126], [7.34, 3.215, 23.319], [0.273, 0.07, 20.466], [0.35, 6.999, 24.709], [2.099, 9.583, 23.612], [3.852, 5.738, 23.13], [7.452, 5.329, 20.932], [6.494, 0.899, 15.988], [1.843, 6.734, 20.812], [7.343, 1.749, 24.709], [9.102, 8.145, 25.141], [2.044, 4.27, 21.564], [6.964, 1.418, 19.114], [5.243, 7.388, 16.048], [9.152, 6.086, 14.124], [7.958, 6.458, 17.348], [1.641, 3.767, 16.056], [2.288, 2.985, 17.872], [4.292, 2.059, 14.984], [2.326, 7.353, 17.895], [6.988, 7.979, 14.861], [2.231, 2.349, 14.426], [6.015, 9.287, 13.364], [9.266, 0.412, 19.202], [5.954, 4.507, 17.657], [7.23, 5.915, 13.255], [7.702, 10.441, 17.427], [6.401, 2.545, 14.522], [1.324, 10.185, 18.669], [2.625, 8.738, 13.851], [1.421, 8.77, 15.838], [9.161, 7.835, 15.309], [10.176, 4.585, 15.361], [8.919, 2.642, 18.494], [3.843, 9.895, 12.432], [4.399, 0.491, 16.437], [7.784, 8.219, 12.302], [3.673, 4.291, 19.298], [3.137, 6.883, 15.491], [8.422, 3.959, 16.705], [0.389, 3.364, 19.104], [4.49, 9.19, 15.015], [9.723, 9.927, 14.842]]}, "notes_on_the_results": {"known_limit": "Where our DFT code holds a lanthanide's 4f shell in the core, it uses pslibrary's PAW files with an added f projector. That projector was set by agreement with VASP, so a repeat in VASP isn't wholly independent. "}, "run_times": ["melt and quench of 2 cells with the learned potential PET-MAD, 64 runs (174 atoms): 2,479 to 5,408 s each on 4 vCPUs (AMD EPYC, Intel Xeon).", "r²SCAN relaxation in our DFT code, 127 runs (174 atoms): 151 to 1,354 s each on 16 vCPUs (AMD EPYC, Intel Xeon).", "HSE06 single point in our DFT code, 4 runs (174 atoms): 646 to 1,273 s each on 16 vCPUs (AMD EPYC, Intel Xeon)."]}